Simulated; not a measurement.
{"material": "amorphous SiO₂/largely crystalline HfO₂ with an oxide layer of 75% W and 25% Na", "family": "dipole layers between amorphous silica and largely crystalline hafnia", "design": {"dopant": "W", "codopant": "Na", "share": 25}, "added_cations_1e14_per_cm2": {"Na": 1.81, "W": 5.44}, "method": "Learned potentials made this structure. NEP89 quenched the two films, and PET-MAD relaxed them, and then, with every mass set to 25 u, melted the middle of the stack at 5000 K, held it at 3200 K for 4.5 ps, cooled it to 1400 K in 9 ps and then to 100 K, and relaxed it. r²SCAN at 500 eV (PAW, Γ point, dipole correction) then relaxed it for up to 12 steps, towards 0.12 eV/Å. Atoms tagged 0 stayed where the potentials put them, and those tagged 2 moved as one body. The undoped stacks' and crystalline oxides' values were calculated beforehand in the DFT code, with the same PAW files. A threshold shift is the vacuum step of a blank, which is the same stack with a layer of HfO₂, less this stack's.", "check_against_measurements": "This method missed its check: for six elements, differences between mean shifts were 0.32 V off, where 0.25 was allowed and predicting no change gives 0.44. That supports a large change's direction, and not its size. The other quantities are unchecked. No measured shift was compared for Na. No measured shift was compared for W.", "limits": "There is no silicon channel, gate metal or fixed charge, and the layer was put at the interface by hand. The potentials have no explicit long-range electrostatics. PET-MAD's energies favour large dipoles more than r²SCAN's do, so it probably exaggerates differences between layers. The slab's free faces can set its gap. The melt's height is fixed by an assumed volume for each oxide, which the added thickness mostly repeats.", "note": "This is one small glass. Its step scatters from glass to glass by 0.6 to 1.2 V, depending on the layer, so only the mean of many is a prediction. A state's shares are as the DFT code divides it among the atoms, and another division would give other shares.", "zero_of_the_shifts": "The blank only adds HfO₂ to HfO₂, which should shift nothing, yet its vacuum step lies 0.26 ± 0.05 V from that of the stack with no layer, for an unknown cause. So the zero of these shifts is unsure by about that much, and those from the blank were mostly more negative than the measured ones.", "threshold_shift_of_all_cells_V": {"mean": -0.614, "standard_error": 0.08, "cells": 126, "mean_from_the_stack_with_no_layer": -0.355}, "r2SCAN": {"vacuum_step_hafnia_less_silica_eV": -1.065, "slab_gap_eV": 3.041, "highest_filled_state_shares": {"Si": 0.0, "O": 0.95, "Hf": 0.05, "W": 0.0, "Na": 0.0}, "lowest_empty_state_shares": {"Si": 0.03, "O": 0.39, "Hf": 0.0, "W": 0.58, "Na": 0.0}, "threshold_shift_V": -1.017, "largest_force_left_eV_per_angstrom": 0.096, "dopants": {"Na": {"effective_coordination_number": 3.37, "oxygen_bond_angstrom": 2.395, "share_of_its_oxygens_on_Si": 0.14, "share_of_its_oxygens_on_Hf": 0.71}, "W": {"effective_coordination_number": 4.41, "oxygen_bond_angstrom": 1.829, "share_of_its_oxygens_on_Si": 0.38, "share_of_its_oxygens_on_Hf": 0.27}}, "Si_O_Si_bridges": 43, "oxygens_on_one_Si": 10, "O_O_bonds": 0}, "structure_from_the_learned_potentials": {"cell_angstrom": [10.5, 10.5, 30.0], "elements": "Si Si Si O O Si O Si O O O O O Si O Si O Si O O O Si O O Si O O O O O Si Si Si O Si Si O Si O O O O Si O Si O O O O O Si Si O O O Si Si O O O Si O O Si O O O O O O O O Hf O O O Hf O O O O O O O O O O O Hf Hf O O O O Hf O Hf Hf Hf Hf Hf O O O O Hf O Hf O Hf Hf O O O O Hf O O Hf O Hf Hf Hf O O Hf Hf O Hf Hf O O O O Hf O O O O O O O O O W O O W O O O O W W W O Na O O O O O O O O O O O Na O W", "tags": "100000100111101010100010000011111100110000011010001111111110111101101000122212212212222111111221112121211212122211211122211221112212212111221221111111111111111111111111111", "positions_angstrom": [[2.529, 7.644, 13.47], [4.351, 6.326, 8.777], [2.448, 8.462, 7.928], [2.838, 4.144, 6.088], [7.627, 9.33, 5.23], [5.653, 1.527, 7.677], [5.218, 0.692, 8.958], [7.677, 0.293, 5.924], [6.146, 0.677, 6.358], [10.21, 5.812, 13.169], [9.747, 1.288, 14.795], [3.94, 6.19, 10.321], [1.555, 9.174, 11.59], [7.079, 5.138, 6.03], [7.648, 10.365, 15.055], [1.261, 4.443, 6.337], [0.664, 2.688, 10.625], [0.442, 7.311, 6.278], [3.902, 10.041, 10.881], [1.574, 8.473, 6.544], [0.241, 3.421, 5.536], [9.214, 2.897, 5.853], [9.565, 9.31, 12.952], [8.537, 1.519, 5.194], [8.112, 7.9, 5.86], [5.745, 7.101, 8.618], [7.882, 7.853, 7.481], [10.353, 6.924, 7.729], [9.633, 4.683, 9.59], [3.697, 1.346, 17.276], [0.488, 8.991, 10.408], [8.253, 1.18, 14.199], [8.376, 7.685, 11.009], [9.993, 7.738, 10.709], [7.291, 6.694, 8.47], [4.309, 4.074, 6.766], [5.302, 4.104, 13.189], [8.88, 10.191, 11.733], [3.362, 9.729, 8.276], [4.557, 2.524, 7.078], [8.149, 4.062, 5.468], [8.451, 0.153, 7.342], [8.473, 1.536, 8.21], [10.055, 10.326, 10.589], [3.768, 0.276, 9.447], [7.405, 5.312, 7.622], [1.289, 8.691, 9.071], [3.285, 7.091, 7.842], [7.002, 2.208, 8.28], [9.685, 7.836, 5.426], [2.776, 10.141, 12.041], [9.669, 3.256, 10.433], [7.825, 6.634, 9.959], [2.46, 6.501, 12.327], [9.147, 3.654, 11.936], [9.329, 4.437, 13.351], [2.2, 2.406, 10.939], [8.902, 1.961, 9.769], [2.765, 3.934, 11.236], [4.376, 4.826, 8.201], [2.605, 5.562, 11.005], [7.795, 9.212, 10.98], [1.38, 5.935, 9.979], [0.274, 5.59, 8.826], [0.984, 4.418, 7.957], [2.867, 1.63, 9.645], [3.243, 9.169, 13.289], [9.368, 2.627, 7.45], [8.185, 7.174, 12.513], [7.318, 6.586, 5.296], [1.026, 5.926, 5.7], [5.529, 4.662, 5.84], [1.281, 9.812, 20.627], [3.796, 6.328, 22.984], [6.283, 1.082, 24.743], [3.796, 9.828, 22.986], [6.659, 2.782, 20.65], [6.326, 6.329, 22.786], [1.079, 6.324, 22.807], [5.265, 4.544, 21.153], [6.282, 4.58, 24.74], [3.484, 1.074, 24.804], [5.163, 1.066, 21.121], [8.723, 8.076, 24.806], [1.038, 4.575, 24.763], [6.283, 8.085, 24.736], [9.053, 2.821, 22.992], [5.329, 2.951, 15.842], [6.418, 9.856, 20.708], [3.985, 8.167, 19.16], [5.193, 8.118, 21.124], [10.412, 4.583, 21.145], [5.158, 9.836, 19.119], [6.325, 9.835, 22.782], [2.335, 6.325, 24.387], [1.015, 7.914, 14.033], [1.225, 6.278, 20.77], [9.179, 4.519, 19.366], [10.17, 1.073, 23.286], [9.268, 1.215, 19.294], [7.576, 9.826, 24.371], [3.44, 1.401, 14.565], [1.08, 9.826, 22.806], [2.351, 1.228, 12.114], [2.495, 4.745, 20.717], [2.335, 2.824, 24.386], [5.009, 6.322, 19.311], [10.168, 4.573, 23.289], [7.62, 0.109, 18.068], [7.576, 6.326, 24.373], [2.335, 9.826, 24.387], [9.052, 9.824, 22.99], [10.438, 8.021, 21.137], [2.454, 0.985, 20.922], [6.328, 2.824, 22.784], [1.373, 2.798, 20.718], [0.076, 6.254, 19.121], [7.728, 0.918, 20.686], [7.576, 2.822, 24.373], [3.483, 8.075, 24.803], [4.914, 4.578, 23.267], [4.071, 4.373, 19.458], [6.553, 6.327, 20.61], [1.08, 2.82, 22.804], [3.798, 2.827, 22.988], [9.304, 7.85, 19.329], [3.853, 1.064, 19.369], [2.592, 9.88, 18.982], [4.913, 8.079, 23.265], [4.916, 1.078, 23.267], [2.759, 2.786, 19.258], [1.039, 8.077, 24.764], [8.722, 4.572, 24.804], [7.689, 8.275, 20.471], [10.169, 8.076, 23.289], [5.282, 2.761, 19.195], [10.453, 1.072, 21.1], [7.395, 2.463, 14.526], [1.04, 1.077, 24.764], [8.726, 1.072, 24.805], [8.022, 2.847, 19.092], [9.053, 6.325, 22.994], [3.482, 4.577, 24.802], [2.446, 7.862, 20.449], [7.757, 9.494, 16.703], [3.132, 4.281, 15.223], [10.189, 3.677, 14.486], [3.093, 5.951, 16.2], [9.543, 3.934, 17.112], [8.233, 0.896, 12.57], [3.459, 7.081, 14.662], [9.887, 1.241, 17.271], [10.285, 2.668, 16.111], [6.271, 4.158, 14.586], [9.699, 7.561, 13.635], [3.551, 4.865, 17.622], [4.462, 9.064, 15.442], [8.009, 6.241, 19.066], [1.535, 2.633, 16.343], [9.108, 8.495, 17.378], [8.85, 7.633, 15.104], [1.403, 6.083, 16.294], [7.727, 4.572, 20.863], [7.91, 4.898, 13.975], [6.291, 8.601, 16.772], [5.644, 5.514, 15.52], [0.028, 2.853, 19.284], [10.267, 9.788, 19.256], [0.971, 9.988, 17.224], [3.523, 7.513, 17.31], [3.565, 2.505, 15.865]]}, "structure_after_r2SCAN": {"cell_angstrom": [10.5, 10.5, 30.0], "elements": "Si Si Si O O Si O Si O O O O O Si O Si O Si O O O Si O O Si O O O O O Si Si Si O Si Si O Si O O O O Si O Si O O O O O Si Si O O O Si Si O O O Si O O Si O O O O O O O O Hf O O O Hf O O O O O O O O O O O Hf Hf O O O O Hf O Hf Hf Hf Hf Hf O O O O Hf O Hf O Hf Hf O O O O Hf O O Hf O Hf Hf Hf O O Hf Hf O Hf Hf O O O O Hf O O O O O O O O O W O O W O O O O W W W O Na O O O O O O O O O O O Na O W", "tags": "100000100111101010100010000011111100110000011010001111111110111101101000122212212212222111111221112121211212122211211122211221112212212111221221111111111111111111111111111", "positions_angstrom": [[2.634, 7.454, 13.526], [4.351, 6.326, 8.777], [2.448, 8.462, 7.928], [2.838, 4.144, 6.088], [7.627, 9.33, 5.23], [5.653, 1.527, 7.677], [5.249, 0.654, 8.948], [7.677, 0.293, 5.924], [6.146, 0.677, 6.358], [10.381, 5.532, 13.37], [9.98, 0.813, 14.717], [3.965, 6.153, 10.326], [1.546, 9.128, 11.586], [7.079, 5.138, 6.03], [7.822, 9.983, 15.251], [1.261, 4.443, 6.337], [0.718, 2.586, 10.618], [0.442, 7.311, 6.278], [3.929, 9.943, 10.881], [1.574, 8.473, 6.544], [0.241, 3.421, 5.536], [9.214, 2.897, 5.853], [9.644, 9.014, 12.966], [8.537, 1.519, 5.194], [8.112, 7.9, 5.86], [5.745, 7.101, 8.618], [7.882, 7.853, 7.481], [10.353, 6.924, 7.729], [9.687, 4.631, 9.652], [3.991, 0.789, 17.16], [0.48, 8.924, 10.412], [8.404, 0.777, 14.371], [8.455, 7.459, 11.043], [10.037, 7.609, 10.638], [7.291, 6.694, 8.47], [4.309, 4.074, 6.766], [5.697, 3.496, 13.229], [8.865, 9.947, 11.839], [3.362, 9.729, 8.276], [4.557, 2.524, 7.078], [8.149, 4.062, 5.468], [8.451, 0.153, 7.342], [8.473, 1.536, 8.21], [9.963, 10.192, 10.646], [3.812, 0.226, 9.47], [7.405, 5.312, 7.622], [1.288, 8.691, 9.068], [3.285, 7.091, 7.842], [7.002, 2.208, 8.28], [9.685, 7.836, 5.426], [2.812, 10.019, 12.062], [9.727, 3.178, 10.461], [7.827, 6.516, 9.943], [2.455, 6.384, 12.328], [9.24, 3.506, 11.991], [9.521, 4.128, 13.471], [2.248, 2.32, 10.981], [8.935, 1.918, 9.761], [2.802, 3.862, 11.253], [4.376, 4.826, 8.201], [2.639, 5.485, 10.995], [7.783, 8.941, 11.134], [1.432, 5.886, 9.967], [0.284, 5.571, 8.85], [0.984, 4.418, 7.957], [2.929, 1.579, 9.683], [3.279, 8.977, 13.262], [9.368, 2.627, 7.45], [8.4, 6.804, 12.499], [7.318, 6.586, 5.296], [1.026, 5.926, 5.7], [5.529, 4.662, 5.84], [1.746, 9.215, 20.567], [4.262, 5.721, 22.919], [6.75, 0.475, 24.678], [4.263, 9.221, 22.92], [7.073, 2.194, 20.584], [6.792, 5.722, 22.721], [1.545, 5.717, 22.742], [5.698, 3.938, 21.073], [6.749, 3.973, 24.675], [3.95, 0.467, 24.738], [5.611, 0.474, 21.041], [9.19, 7.469, 24.741], [1.504, 3.968, 24.698], [6.75, 7.478, 24.671], [9.519, 2.214, 22.926], [5.561, 2.586, 15.956], [6.889, 9.277, 20.622], [4.446, 7.585, 19.116], [5.646, 7.532, 21.043], [10.869, 3.974, 21.083], [5.597, 9.258, 19.049], [6.792, 9.228, 22.717], [2.801, 5.718, 24.321], [1.115, 7.719, 14.123], [1.675, 5.677, 20.707], [9.607, 3.922, 19.315], [10.637, 0.466, 23.221], [9.695, 0.604, 19.288], [8.042, 9.219, 24.306], [3.85, 1.041, 14.429], [1.546, 9.219, 22.74], [2.398, 1.125, 12.14], [2.949, 4.155, 20.651], [2.801, 2.217, 24.321], [5.468, 5.724, 19.23], [10.634, 3.966, 23.224], [8.084, -0.625, 18.232], [8.042, 5.719, 24.308], [2.801, 9.218, 24.322], [9.519, 9.217, 22.924], [10.891, 7.422, 21.074], [2.907, 0.398, 20.845], [6.794, 2.217, 22.718], [1.812, 2.213, 20.648], [0.507, 5.657, 19.076], [8.183, 0.349, 20.701], [8.042, 2.216, 24.307], [3.95, 7.468, 24.738], [5.381, 3.971, 23.202], [4.497, 3.8, 19.363], [7.002, 5.738, 20.54], [1.546, 2.213, 22.739], [4.265, 2.22, 22.922], [9.755, 7.26, 19.281], [4.28, 0.483, 19.284], [3.042, 9.287, 18.922], [5.38, 7.472, 23.2], [5.382, 0.471, 23.201], [3.19, 2.204, 19.188], [1.505, 7.47, 24.698], [9.188, 3.966, 24.739], [8.144, 7.673, 20.437], [10.635, 7.469, 23.223], [5.707, 2.181, 19.1], [10.914, 0.476, 21.053], [7.727, 2.126, 14.85], [1.506, 0.47, 24.698], [9.192, 0.465, 24.74], [8.451, 2.238, 19.062], [9.52, 5.718, 22.929], [3.948, 3.97, 24.736], [2.893, 7.259, 20.384], [8.198, 8.885, 16.749], [3.378, 3.819, 15.17], [10.418, 3.236, 14.462], [3.419, 5.481, 16.142], [9.88, 3.411, 17.103], [8.195, 0.584, 12.742], [3.596, 6.789, 14.626], [10.163, 0.705, 17.194], [10.543, 2.142, 16.057], [6.501, 3.75, 14.696], [9.835, 7.29, 13.681], [3.793, 4.388, 17.596], [5.013, 8.349, 15.508], [8.449, 5.656, 19.009], [1.814, 2.063, 16.215], [9.632, 7.924, 17.334], [8.897, 7.451, 15.105], [1.737, 5.685, 16.28], [8.164, 3.985, 20.806], [8.129, 4.568, 14.181], [6.795, 7.914, 16.894], [5.688, 5.141, 15.451], [0.463, 2.24, 19.218], [10.742, 9.212, 19.205], [1.433, 9.455, 17.172], [3.984, 6.99, 17.246], [3.814, 2.029, 15.817]]}, "run_times": ["melt and quench of 2 cells with the learned potential PET-MAD, 64 runs (171 atoms): 2,325 to 6,696 s each on 4 vCPUs (AMD EPYC, Intel Xeon).", "r²SCAN relaxation, 127 runs (171 atoms): 141 to 1,203 s each on 16 vCPUs (AMD EPYC, Intel Xeon).", "HSE06 single point, 4 runs (171 atoms): 728 to 1,085 s each on 16 vCPUs (AMD EPYC, Intel Xeon)."]}